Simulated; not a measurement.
{"title": "The resistivity that dilute Cu adds to Mo3Al", "method": "Plane-wave PAW DFT in our DFT code, at 570 eV with a Fermi–Dirac smearing of 0.1 eV. In a small cell of 64 sites, r²SCAN relaxed each defect from one or more shaken starts with no symmetry, and the lowest end was searched for lower electronic and magnetic states in each functional but LAK, which is run without spin, and only where r²SCAN finds no moment. A moment that gains under 0.01 eV is dropped. That form, and up to two within 0.2 eV of it, were then relaxed with their symmetry held in a large cell of 216 sites at the crystal's own lattice, which chose between them. The resistivity is that of a lone defect in the infinite metal, to all orders in the large cell's self-consistent potential (on 3×3×3 k-points), and is averaged over its equivalent sites and orientations. One at.% is one defect for each 100 of the crystal's atoms. PBEsol, RPBE and LAK take the same structure, scaled to their own volume of the crystal. It's the cold, dilute limit, with no phonons, clusters or Kondo effect, and with no spin–orbit coupling unless that is named.", "our tests": "In our r²SCAN tests on about ten symmetric defects in six good metals, a denser mesh or a smearing of 0.04 eV changed the resistivity by at most 2%, and a cell of half the size by at most 4% (or 5% for one very weak scatterer). On 28 impurities' places, about twice as many fresh starts of the same kinds found nothing lower by more than about 0.01 eV, but other kinds of start often did. The functionals' spread is no bound on the error. Where H, B, C, N, O, F, P, S, Cl or Ar stands for a host atom, it was also searched from farther off that site. That found a lower form or pair at about one site in five, as their records say. Other guests had that search only in a few roomy hosts. About 600 of the searched sites also had a wider search in VASP, which led to a still lower form or pair at about 4% of them, so some of the rest probably have one too.", "lab check": "This method passed its lab check on elemental metals. The main method differed from the measured residual resistivities of 67 solutes and vacancies, in 12 elemental metals, by 30% on average, where our limit for passing is 35%. The 6 vacancies were off by a factor of 1.6 on average (5 too high), and the 12 solutes in cobalt by a factor of 1.6 on average (11 too low). The worst was a magnetic solute, too low by a factor of 4.9 in r²SCAN, but within a quarter in three other functionals. The main method differed from 6 less certain values, among them Ru's only two, by a factor of 2.3 on average. We found no measurement for Rh, Ir or a compound.", "host": {"formula": "Mo3Al", "structure": "A15", "space group": "Pm-3n (223)", "a, b and c in r²SCAN, Å": [4.947, 4.947, 4.947]}, "defects": [{"defect": "Cu on the Al site", "the added resistivity in the dilute limit, in µΩ·cm per at.%, as a mean over directions": {"r²SCAN": 5.71, "PBEsol": 5.52, "RPBE": 5.67, "LAK": 6.28}, "the methods' range, as % of their mean": 13, "that resistivity from the small cell, in r²SCAN": {"relaxed": 5.93, "with the host's atoms left on their sites": 6.08}, "the relaxed defect, in r²SCAN": {"nearest atoms' distances from it, Å (and those of their sites in the perfect crystal)": ["12 Mo at 2.74 (2.77)"], "largest move of a host atom, Å": 0.02, "swelling of the crystal at a fixed number of sites, Å³, from the stress": -2.3, "Bader charge, e": -0.48, "host atoms' median Bader charges, e": {"Al": 1.17, "Mo": -0.39}}, "search": {"starts": 1}}, {"defect": "Cu on the Mo site", "the added resistivity in the dilute limit, in µΩ·cm per at.%, as a mean over directions": {"r²SCAN": 55.5, "PBEsol": 57.9, "RPBE": 55.4, "LAK": 49.7}, "the methods' range, as % of their mean": 15, "that resistivity from the small cell, in r²SCAN": {"relaxed": 55.2, "with the host's atoms left on their sites": 54.9}, "the relaxed defect, in r²SCAN": {"nearest atoms' distances from it, Å (and those of their sites in the perfect crystal)": ["2 Mo at 2.53 (2.47)", "4 Al at 2.72 (2.77)", "8 Mo at 3.04 (3.03)"], "largest move of a host atom, Å": 0.05, "swelling of the crystal at a fixed number of sites, Å³, from the stress": -1.5, "Bader charge, e": -0.47, "host atoms' median Bader charges, e": {"Al": 1.17, "Mo": -0.39}}, "search": {"starts": 1}}], "where it sits": {"about": "Each place's energy over the lowest one's, in eV, with any host atom that it replaces returned to the crystal. Vibrations are left out, and this doesn't say how much dissolves. The energies depend on the host's chemical potentials, and are given at the two outer bounds, where one of its own point defects costs nothing. A compound that forms a second phase first can stop an eV or more short of either. A functional is left out if those defects lack it, or if in it they would form by themselves. A place that is lowest at both bounds is lowest at any composition, and otherwise these don't settle it.", "at the bound that is rich in Mo": {"on the Al site": {"r²SCAN": 0.0, "PBEsol": 0.0, "RPBE": 0.0}, "on the Mo site": {"r²SCAN": 2.33, "PBEsol": 2.3, "RPBE": 2.05}}, "at the bound that is rich in Al": {"on the Al site": {"r²SCAN": 0.43, "PBEsol": 0.42, "RPBE": 0.47}, "on the Mo site": {"r²SCAN": 0.0, "PBEsol": 0.0, "RPBE": 0.0}}, "halfway between those": {"on the Al site": {"r²SCAN": 0.0, "PBEsol": 0.0, "RPBE": 0.0}, "on the Mo site": {"r²SCAN": 0.95, "PBEsol": 0.94, "RPBE": 0.79}}}, "series": ["The resistivity of Cu in place of an atom in conductors for wiring", "The resistivity of foreign atoms on the Al site of Mo3Al", "The resistivity of foreign atoms on the Mo site of Mo3Al"], "structures, in r²SCAN": {"crystal": {"primitive vectors, Å": [[4.9469, 0.0, 0.0], [0.0, 4.9469, 0.0], [0.0, 0.0, 4.9469]], "atoms, Å": ["Al 0 0 0", "Al 2.4735 2.4735 2.4735", "Mo 1.2367 0 2.4735", "Mo 3.7102 0 2.4735", "Mo 0 2.4735 1.2367", "Mo 0 2.4735 3.7102", "Mo 2.4735 3.7102 0", "Mo 2.4735 1.2367 0"], "supercell, in primitive vectors": [[3, 0, 0], [0, 3, 0], [0, 0, 3]]}, "Cu on the Al site": {"place in the crystal, Å": [0.0, 0.0, 0.0], "nearest atoms, from there": ["Cu 0 0 0", "Mo 1.237 0 2.45", "Mo 0 2.45 1.237", "Mo 2.45 1.237 0", "Mo 1.237 0 -2.45", "Mo 0 2.45 -1.237", "Mo 0 -2.45 1.237", "Mo 2.45 -1.237 0", "Mo 0 -2.45 -1.237", "Mo -1.237 0 2.45", "Mo -2.45 1.237 0", "Mo -1.237 0 -2.45", "Mo -2.45 -1.237 0", "Al 2.472 2.472 2.472", "Al 2.472 2.472 -2.472", "Al 2.472 -2.472 2.472", "Al 2.472 -2.472 -2.472", "Al -2.472 2.472 2.472", "Al -2.472 2.472 -2.472", "Al -2.472 -2.472 2.472", "Al -2.472 -2.472 -2.472"]}, "Cu on the Mo site": {"place in the crystal, Å": [1.237, 0.0, 2.473], "nearest atoms, from there": ["Cu 0 0 0", "Mo 2.526 0 0", "Mo -2.526 0 0", "Al -1.213 0 -2.429", "Al 1.213 2.429 0", "Al -1.213 0 2.429", "Al 1.213 -2.429 0", "Mo -1.26 2.479 -1.235", "Mo -1.26 2.479 1.235", "Mo 1.26 1.235 -2.479", "Mo 1.26 1.235 2.479", "Mo -1.26 -2.479 -1.235", "Mo -1.26 -2.479 1.235", "Mo 1.26 -1.235 -2.479", "Mo 1.26 -1.235 2.479", "Al 3.725 0 -2.474", "Al 3.725 0 2.474", "Al -3.725 2.474 0", "Al -3.725 -2.474 0"]}}, "run_times": ["r²SCAN relaxation of the perfect crystal in our DFT code (8 atoms): 12 s on 8 vCPUs (AMD EPYC).", "r²SCAN relaxations from several starts, without symmetry, in our DFT code, 2 runs (64 atoms): 604 to 751 s each on 16 vCPUs (AMD EPYC, Intel Xeon).", "r²SCAN search for lower electronic states in our DFT code, 2 runs (64 atoms): 296 to 388 s each on 16 vCPUs (AMD EPYC, Intel Xeon 6975P-C).", "PBEsol stresses of the perfect crystal, for its volume, in our DFT code (8 atoms): 11 s on 8 vCPUs (AMD EPYC).", "PBEsol search for lower electronic states in our DFT code, 2 runs (64 atoms): 101 to 288 s each on 16 vCPUs (AMD EPYC).", "RPBE stresses of the perfect crystal, for its volume, in our DFT code (8 atoms): 11 s on 8 vCPUs (AMD EPYC).", "RPBE search for lower electronic states in our DFT code, 2 runs (64 atoms): 209 to 290 s each on 16 vCPUs (AMD EPYC, Intel Xeon 6975P-C).", "r²SCAN relaxation in our DFT code, 2 runs (216 atoms): 171 to 254 s each on 16 vCPUs (AMD EPYC).", "r²SCAN residual resistivity in our DFT code, 6 runs (64 to 216 atoms): 106 to 629 s each on 16 vCPUs (AMD EPYC 9755, Intel Xeon, Intel Xeon 6975P-C).", "PBEsol residual resistivity in our DFT code, 2 runs (216 atoms): 369 to 437 s each on 16 vCPUs (AMD EPYC, Intel Xeon 6975P-C).", "RPBE residual resistivity in our DFT code, 2 runs (216 atoms): 342 to 460 s each on 16 vCPUs (AMD EPYC, Intel Xeon 6975P-C).", "LAK stresses of the perfect crystal, for its volume, in our DFT code (8 atoms): 19 s on 8 vCPUs (AMD EPYC).", "LAK residual resistivity in our DFT code, 2 runs (216 atoms): 551 to 1,052 s each on 16 vCPUs (AMD EPYC 9755, Intel Xeon 6975P-C).", "r²SCAN single point on the perfect supercell in our DFT code, 2 runs (64 to 216 atoms): 9 to 62 s each on 16 vCPUs (AMD EPYC).", "PBEsol single point on the perfect supercell in our DFT code (216 atoms): 30 s on 16 vCPUs (AMD EPYC).", "RPBE single point on the perfect supercell in our DFT code (216 atoms): 44 s on 16 vCPUs (AMD EPYC).", "r²SCAN stresses of the perfect crystal, for its volume, in our DFT code (8 atoms): 13 s on 8 vCPUs (AMD EPYC)."]}